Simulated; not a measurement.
{"formula": "Ca2FePt4Ge3", "space_group": "P-4m2", "property": "magnetocrystalline anisotropy and orbital moments", "method": {"name": "r²SCAN with spin–orbit coupling, in the projected form, by second variation, summed by tetrahedra", "program": "dft", "known_error": "On 20 ferromagnetic metals in our tests, given their measured structures and orders, it had the measured easy direction for 16 and the anisotropy constant within a factor of two for 10, but another order can reverse its sign. r²SCAN has no unique form for spins that can tilt. On 60 random magnets with small cells, in the DFT code but with smearing, older PAW data and coarser k-meshes, the spin–orbit part in its multicollinear form, which we trust less, differed from the projected form's by a median of 21%, and had the other sign for 6. In the projected form, second variation came within 10% of self-consistent runs for 56 of the 58 of those that had both."}, "notes": ["These values belong to the calculated collinear order, which may well not be the real one, and another order would have others.", "With so heavy an element, second variation can be a third off a self-consistent result.", "The anisotropy is for 0 K, and includes the dipolar energy. We haven't tested the orbital moments against measurements.", "An element's sites are numbered as they come in the structure.", "The remaining notes are on the crystal's structure and ground state.", "r²SCAN puts the magnetic metals Cr, Fe and Co too low in energy beside many of their compounds, so one that has been made can seem unstable, most of all where that element is among its competing phases.", "r²SCAN can give a metal moments that are too large, or that the real one lacks, and can choose the wrong order."], "caution": "The crystal's structure or ground state is in some doubt; see the notes after the results.", "structure": {"cell": {"a": 4.181, "c": 10.501}, "sites": [["Ca", "2g", 0, 0.5, 0.2469], ["Fe", "1a", 0, 0, 0], ["Pt", "1c", 0.5, 0.5, 0.5], ["Pt", "1d", 0, 0, 0.5], ["Pt", "2g", 0, 0.5, 0.867], ["Ge", "1b", 0.5, 0.5, 0], ["Ge", "2g", 0, 0.5, 0.6368]], "relaxed_in": "r²SCAN", "starting_structure": "a calculated one from the Alexandria database"}, "values": {"anisotropy_constant_MJ_per_m3": -3.66, "anisotropy_energy_meV_per_magnetic_atom": -4.2, "easy_plane_at_right_angles_to": "c", "direction_is_clear_of_the_k_point_error": true, "spin_magnetisation_T": 0.18, "orbital_moments_μB": {"spins along c": {"Ca": -0.004, "Fe": 0.069, "Pt1": 0.026, "Pt2": 0.021, "Pt3": 0.034, "Ge1": -0.004, "Ge2": 0.008}, "spins along a": {"Ca": -0.003, "Fe": 0.054, "Pt1": -0.002, "Pt2": 0.013, "Pt3": 0.027, "Ge1": -0.009, "Ge2": 0.001}}}, "ground_state": {"method": "r²SCAN", "program": "dft", "energy_above_hull_meV_per_atom": 32, "magnetic_order": "ferromagnetic", "kind_of_order_is_decided_in_this_method": false}, "notes_on_the_results": {"notes": ["Spin–orbit coupling is added to the collinear state by second variation. In r²SCAN the spin moments within atomic spheres are Ca −0.04, Fe 3.15, Pt1 −0.09, Pt2 −0.11, Pt3 0.13 μB.", "The spins lie in the plane at right angles to c. Along c they cost 4.20 meV per magnetic atom more, so K = −3.66 MJ/m³, to within about 0.21 from the k-points and how they are summed.", "In meV per magnetic atom, the energy along a less that along c is made of −3.69 from spin–orbit coupling in second variation with smearing, −0.48 from removing the smearing and −0.03 from the dipolar fields between the atoms (without a sample's shape). Half the change in each element's spin–orbit energy is Ca +0.01, Fe +0.12, Pt −2.87, Ge −0.13. That splits what two elements cause together equally between them, and would add up to the first part if second order were exact.", "Orbital moments are means over a site's atoms, projected on orthogonalised (Löwdin) atomic orbitals, in second variation, and positive where parallel to the atom's spin.", "The anisotropy field 2|K|/M would be 52.0 T, but no field, magnetic hardness or energy product is given as a value where μ₀M is under 0.2 T.", "The dipolar part is summed over the spin density of the run without spin–orbit coupling. It leaves out each atom's field on itself, taking an atom to be all the points that lie nearest to it. With touching spheres as the atoms, it would be −0.04 meV per magnetic atom, in place of −0.03.", "In its projected form, r²SCAN sees the spin density only along the direction that is being tested, so a tilt of the spins away from that direction has no exchange field.", "The finest k-mesh has 5,400 points. The directions' energies are summed on it by tetrahedra, which have no smearing but converge more slowly with the k-mesh. The density, the spin and orbital moments and the elements' shares have a Gaussian smearing of 0.1 eV. The PAW data and the cutoff, of 627 eV, are the defaults of the DFT code.", "The remaining notes are on the crystal's structure and ground state.", "The magnetic order is undecided, since the lowest states are too close to rank with confidence."]}, "run_times": {"this_property": ["r²SCAN single point (10 atoms, 200 k-points, spin-polarised): 1.7 min on 4 vCPUs (Intel Xeon).", "NumPy and SciPy, dipolar sum over the spin density: 13 s on 4 vCPUs (Intel Xeon).", "r²SCAN single point with force-theorem magnetic anisotropy, continued from the converged state, 2 runs (10 atoms, 200 k-points, spin-polarised): 13 min (1,600-point k-mesh for the non-self-consistent bands) and 28 min (5,400-point k-mesh for the non-self-consistent bands) on 4 vCPUs (Intel Xeon).", "Together these used 2.9 vCPU-hours."]}}